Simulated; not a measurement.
{"formula": "Tb3Rh4Ge13", "space_group": "Pm-3n", "property": "Bader charges", "method": {"name": "r²SCAN, with Bader's analysis of the density", "program": "our DFT code", "known_error": "In our tests on ten compounds of lanthanides with 4f in the core, our DFT code's charge on the lanthanide was 0.03 to 0.08 e higher than VASP's, and no other element's differed by more."}, "notes": ["A Bader charge is not an oxidation state: in a salt it's usually smaller, and in an alloy it also counts how the atoms share the space.", "Our own script averages the atoms' charges, and gives any maximum of the density on a bond between two like atoms of a non-metal or metalloid to those atoms.", "Electrons between the atoms, as in an electride, count as an atom's unless the density has a maximum there.", "The remaining notes are on the crystal's structure and ground state.", "Tb is calculated as trivalent, with its 4f electrons held in the core, so their moment and levels are left out. Its PAW file is pslibrary's, regenerated with an added f projector that was set by agreement with VASP."], "structure": {"cell": {"a": 8.966}, "sites": [["Tb", "6c", 0.25, 0, 0.5], ["Rh", "8e", 0.25, 0.25, 0.25], ["Ge", "2a", 0, 0, 0], ["Ge", "24k", 0, 0.1465, 0.308]], "relaxed_in": "r²SCAN", "starting_structure": "a calculated one from the Materials Project"}, "values": {"mean_charges_e": {"Tb": 1.61, "Rh": -0.84, "Ge": -0.11}, "mean_basin_volumes_Å3": {"Tb": 16.2, "Rh": 18.1, "Ge": 18.4}}, "ground_state": {"method": "r²SCAN", "program": "our DFT code", "energy_above_hull_meV_per_atom": 75, "magnetic_order_without_4f_moments": "none"}, "run_times": {"this_property": ["Our DFT code, r²SCAN single point with Bader charges (40 atoms, 128 k-points): 53 s on 16 vCPUs (Intel Xeon)."]}}